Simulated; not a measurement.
{"formula": "Zr2(PO4)3", "space_group": "R-3c", "property": "orbital make-up of the electronic states", "method": {"name": "r²SCAN, with Löwdin's projections of the states", "program": "our DFT code", "known_error": "In our tests on 61 crystals, our DFT code and VASP agreed within 0.05 eV on a centre and 1 point on a share nine times in ten, but another choice of orbitals often changes a share by 10 to 60% of itself, and typically moves a centre by 0.1 eV, or by 0.3 for an early metal's d and 0.7 for a metal's p."}, "notes": ["Our DFT code projects the states on free atoms' orbitals, made orthogonal by Löwdin's method, and our own script averages over energy, so counts and shares are approximate.", "A shell's centre is the mean energy of the middle 80% of its filled states, over all its element's atoms, and its marks are the means around their 10% and 90% points. Its count includes its share of the bonds, so a formally empty shell has one too.", "What a shell has below the lowest energy that is counted, as in the 2s bands of N, O and F, is left out, so its count can be short.", "Energies are from the Fermi level, and states are counted down to −12 eV. A shell may have gaps between its marks, so its centre is a mean and needn't be a level. Weight in a distant band can pull a mark far out, and the centre too.", "Densities of states are of both spins, and are converged to about 5%, except beside narrow peaks and in dips. Those at the Fermi level are averaged over about 0.1 eV, so beside a steep edge they take in its tail.", "The rest of the states lies in shells that aren't named, such as most elements' outer s, or in no orbital, as between the atoms. Most metals' empty p shells aren't projected on, so their neighbours' counts and shares take in part of that weight.", "The remaining notes are on the crystal's structure and ground state.", "r²SCAN can give a metal moments that are too large, or that the real one lacks, and can choose the wrong order."], "caution": "The crystal's structure or ground state is in some doubt; see the notes after the results.", "values": {"filled_shells": {"Zr 4d": {"electrons_per_atom": 1.7, "centre_eV": -3.85, "lower_mark_eV": -7.3, "upper_mark_eV": -1.2}, "P 3p": {"electrons_per_atom": 1.0, "centre_eV": -4.93, "lower_mark_eV": -6.0, "upper_mark_eV": -2.3}, "O 2p": {"electrons_per_atom": 4.9, "centre_eV": -2.65, "lower_mark_eV": -6.1, "upper_mark_eV": -0.4}}, "states_at_the_fermi_level_per_eV_per_atom": 0.48, "mean_states_per_eV_per_atom_in_ranges_from_the_fermi_level": {"−1.5 to 0 eV": 0.67, "−0.3 to 0 eV": 0.8, "0 to 0.3 eV": 0.2, "0 to 1.5 eV": 0.04}, "shares_at_the_fermi_level_percent": {"O 2p": 99, "Zr 4d": 1, "the rest": 1}, "states_at_the_fermi_level_per_eV_per_atom_of_its_element": {"Zr 4d": 0.021, "P 3p": 0.004, "O 2p": 0.68}}, "structure": {"cell": {"a": 8.957, "c": 22.931}, "sites": [["Zr", "12c", 0, 0, 0.1412], ["P", "18e", 0.2811, 0, 0.25], ["O", "36f", 0.0296, 0.1981, 0.1964], ["O", "36f", 0.0327, 0.2076, 0.9071]], "relaxed_in": "r²SCAN", "starting_structure": "a calculated one from the Materials Project"}, "ground_state": {"method": "r²SCAN", "program": "our DFT code", "energy_above_hull_meV_per_atom": 61, "magnetic_order": "ferromagnetic", "kind_of_order_is_decided_in_this_method": false}, "notes_on_the_results": {"notes": ["Within 1.5 eV of the Fermi level the density of states, per eV and atom and averaged over about 0.1 eV, is highest (1.03) at −0.35 eV. It stays above half of that from −1.13 to −0.03 eV. Within 1.5 eV of the Fermi level it is lowest (0.000) at the upper end of that range.", "The remaining notes are on the crystal's structure and ground state.", "The magnetic order is undecided, since the lowest states are too close to rank with confidence.", "The ground state's Fermi level lies about 0.1 eV below a gap of about 5.2 eV, with 2 holes between them for every 34 atoms. The crystal's carriers and moments are those of holes in its anions' p bands. A functional without exact exchange spreads such holes too far, and so can a hybrid on the same symmetric structure. A real crystal would probably trap them, on single anions or in bonds between two, and not be a magnetic metal."]}, "run_times": {"this_property": ["Our DFT code, r²SCAN single point with density of states (34 atoms, 5×5×5 k-mesh, 9×9×9 k-mesh for the density of states, spin-polarised): 2.5 min on 16 vCPUs (AMD EPYC)."]}}